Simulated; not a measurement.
{"material": "amorphous SiO₂/largely crystalline HfO₂ with an oxide layer of 50% Pa and 50% Ti, at 3.6×10¹⁴ cations/cm²", "family": "thinner and thicker dipole layers between amorphous silica and largely crystalline hafnia", "design": {"dopant": "Pa", "codopant": "Ti", "share": 50, "cations": 4}, "added_cations_1e14_per_cm2": {"Pa": 1.81, "Ti": 1.81}, "method": "Learned potentials made this structure. NEP89 quenched the two films, and PET-MAD relaxed them, and then, with every mass set to 25 u, melted the middle of the stack at 5000 K, held it at 3200 K for 4.5 ps, cooled it to 1400 K in 9 ps and then to 100 K, and relaxed it. r²SCAN at 500 eV (PAW, Γ point, dipole correction) then relaxed it for up to 12 steps, towards 0.12 eV/Å. Atoms tagged 0 stayed where the potentials put them, and those tagged 2 moved as one body. The undoped stacks' and crystalline oxides' values were calculated beforehand in the DFT code, with the same PAW files. A threshold shift is the vacuum step of a blank, which is the same stack with a layer of HfO₂, less this stack's. The blank's layer has as many cations as this one. What HSE06 adds to the blank is taken from a blank with eight. No cell was tested for whether bonds still join the silica to the hafnia.", "check_against_measurements": "At this dose the method failed its check. With La, Al and Y, mean shifts from the blank were 0.165 V off, where predicting no shift gives 0.166, though the three came out in the measured order. From the stack with no layer, which wasn't the check's zero, they were 0.05 V off. The measured values were interpolated or scaled from other doses, and the other elements and quantities are unchecked at this one. No measured shift was compared for Pa. Measured with Ti alone, in other stacks: about +0.25 V for 1 nm of its oxide (Maeng et al., Applied Physics Letters 96, 082905, 2010).", "limits": "There is no silicon channel, gate metal or fixed charge, and the layer was put at the interface by hand. The potentials have no explicit long-range electrostatics. PET-MAD's energies favour large dipoles more than r²SCAN's do, so it probably exaggerates differences between layers. The slab's free faces can set its gap. The melt's height is fixed by an assumed volume for each oxide, which the added thickness mostly repeats.", "note": "This is one small glass. Its step scatters from glass to glass by 0.6 to 1.2 V, depending on the layer, so only the mean of many is a prediction. A state's shares are as the DFT code divides it among the atoms, and another division would give other shares.", "zero_of_the_shifts": "The blank only adds HfO₂ to HfO₂, which should shift nothing, yet its vacuum step lies 0.21 ± 0.05 V from that of the stack with no layer, for an unknown cause. So the zero of these shifts is unsure by about that much, and those from the blank were mostly more negative than the measured ones. This layer's mean shift is negative from the blank and positive from the stack with no layer, so the calculation doesn't show which way it moves a threshold.", "threshold_shift_of_all_cells_V": {"mean": -0.113, "standard_error": 0.058, "cells": 128, "mean_from_the_stack_with_no_layer": 0.1}, "r2SCAN": {"vacuum_step_hafnia_less_silica_eV": -1.995, "slab_gap_eV": 3.136, "highest_filled_state_shares": {"O": 0.94, "Si": 0.0, "Hf": 0.03, "Pa": 0.02, "Ti": 0.0}, "lowest_empty_state_shares": {"O": 0.11, "Si": 0.0, "Hf": 0.02, "Pa": 0.84, "Ti": 0.03}, "threshold_shift_V": 0.62, "largest_force_left_eV_per_angstrom": 0.092, "dopants": {"Pa": {"effective_coordination_number": 4.98, "oxygen_bond_angstrom": 2.145, "share_of_its_oxygens_on_Si": 0.18, "share_of_its_oxygens_on_Hf": 0.91}, "Ti": {"effective_coordination_number": 5.04, "oxygen_bond_angstrom": 1.913, "share_of_its_oxygens_on_Si": 0.09, "share_of_its_oxygens_on_Hf": 0.91}}, "Si_O_Si_bridges": 43, "oxygens_on_one_Si": 10, "O_O_bonds": 0}, "structure_from_the_learned_potentials": {"cell_angstrom": [10.5, 10.5, 28.0], "elements": "O O O O Si O O Si O O O Si O O Si O O Si O O O O O O O O O O Si O Si O Si O O Si O Si O O O O Si O Si O O Si O O Si Si Si O O Si O O O O O Si Si O Si Si O Si Si Si O O O O O O O O O O Hf Hf Hf Hf Hf O Hf O O Hf Hf O O O O O O O O Hf O O O Hf Hf O Hf O O Hf Hf O Hf O O Hf O O O O O O Hf O O Hf Hf Hf O O Hf Hf Hf O Hf O O O O O O O O O O O O Pa O Pa O Ti O Ti O O O", "tags": "0100001010110000100011001011011001110111011010101010100011111110001101102121212122212111221212222211221212211112222121111221121121112222111112211111111111111", "positions_angstrom": [[1.927, 1.31, 7.73], [6.575, 6.974, 11.905], [3.949, 4.829, 5.959], [0.362, 1.265, 5.609], [1.901, 1.433, 6.097], [4.692, 8.739, 5.475], [7.471, 3.307, 14.081], [2.369, 4.428, 6.089], [10.421, 3.598, 12.034], [0.579, 6.617, 7.533], [10.338, 0.571, 14.079], [5.36, 6.489, 12.854], [9.398, 4.539, 7.31], [5.057, 4.369, 8.16], [8.849, 8.543, 6.155], [2.846, 0.21, 5.583], [0.596, 9.503, 12.108], [0.757, 1.27, 8.846], [10.086, 7.746, 5.433], [2.122, 8.178, 5.954], [9.249, 0.819, 11.669], [8.439, 5.236, 11.68], [7.41, 8.107, 5.522], [7.438, 3.297, 8.535], [5.45, 2.552, 10.039], [5.612, 6.641, 6.768], [4.773, 8.034, 9.765], [2.284, 8.18, 10.558], [5.364, 5.053, 6.729], [2.368, 3.662, 11.255], [6.061, 4.084, 14.522], [6.166, 9.104, 7.593], [8.04, 3.655, 7.058], [2.849, 2.964, 13.839], [0.346, 5.006, 9.689], [8.781, 8.25, 9.341], [9.86, 1.13, 8.042], [0.138, 0.537, 12.488], [4.045, 1.553, 11.861], [0.594, 2.523, 9.759], [2.357, 2.89, 5.535], [8.043, 9.521, 10.07], [7.36, 6.027, 10.854], [6.804, 4.389, 6.248], [2.714, 2.44, 12.307], [1.598, 4.3, 7.544], [4.138, 9.276, 12.128], [5.981, 8.136, 6.285], [8.017, 9.281, 12.781], [1.528, 5.65, 5.334], [5.235, 1.155, 10.79], [9.491, 1.085, 6.455], [6.07, 3.781, 9.267], [8.904, 10.156, 6.003], [3.611, 9.394, 7.781], [0.962, 7.053, 6.015], [5.443, 4.929, 13.297], [10.262, 8.156, 9.969], [7.96, 6.903, 9.661], [1.059, 10.426, 9.706], [6.283, 4.989, 10.289], [7.958, 10.295, 11.522], [3.798, 8.068, 11.089], [8.875, 8.168, 7.729], [4.966, 9.235, 8.672], [0.256, 5.11, 8.048], [3.994, 6.727, 12.016], [0.815, 3.792, 10.71], [3.306, 9.262, 6.181], [0.942, 9.064, 10.573], [4.995, 0.077, 9.602], [8.444, 2.309, 6.235], [2.568, 6.628, 22.604], [2.753, 0.34, 19.018], [2.564, 1.378, 22.607], [9.988, 5.326, 19.039], [6.065, 9.068, 22.662], [6.149, 2.758, 18.79], [4.312, 1.418, 20.652], [9.747, 4.438, 15.314], [9.566, 5.256, 21.132], [4.316, 2.671, 22.237], [0.817, 7.92, 22.234], [4.179, 2.353, 18.645], [7.814, 7.921, 22.234], [7.402, 8.251, 16.441], [0.879, 6.86, 18.556], [9.484, 0.267, 19.067], [7.815, 1.42, 20.652], [0.816, 2.67, 22.235], [9.524, 4.386, 17.289], [2.566, 9.068, 22.666], [0.783, 10.313, 16.98], [0.817, 4.142, 20.846], [0.812, 1.419, 20.65], [2.566, 3.819, 22.664], [9.564, 6.625, 22.604], [7.813, 6.67, 20.65], [0.469, 6.09, 16.758], [0.791, 1.132, 18.403], [6.064, 6.627, 22.604], [9.566, 3.816, 22.658], [2.409, 5.43, 19.077], [2.568, 0.006, 21.137], [6.971, 1.48, 15.25], [6.065, 1.378, 22.607], [6.065, 5.257, 21.133], [5.603, 7.523, 14.114], [9.796, 8.345, 15.044], [4.128, 6.297, 18.578], [4.329, 9.632, 18.175], [7.815, 9.393, 20.846], [6.066, 0.007, 21.137], [9.566, 9.065, 22.658], [6.066, 3.818, 22.661], [7.9, 1.51, 18.445], [4.313, 6.668, 20.647], [7.73, 0.535, 16.741], [7.928, 5.611, 17.479], [2.22, 2.447, 17.404], [4.376, 9.118, 16.302], [4.315, 4.141, 20.847], [4.315, 7.919, 22.234], [7.696, 3.102, 16.932], [9.658, 7.982, 18.524], [7.816, 2.671, 22.235], [7.692, 8.196, 14.427], [9.247, 4.512, 13.283], [4.316, 9.391, 20.848], [8.358, 6.346, 14.288], [0.822, 9.712, 15.147], [3.252, 2.187, 15.644], [9.567, 0.006, 21.135], [0.819, 9.393, 20.848], [2.566, 5.256, 21.134], [7.815, 4.143, 20.845], [6.035, 0.013, 19.014], [4.526, 1.198, 17.089], [4.368, 4.225, 17.707], [6.033, 5.535, 19.045], [1.462, 1.404, 12.196], [9.566, 1.374, 22.607], [0.815, 6.667, 20.65], [2.805, 7.879, 18.323], [2.663, 0.489, 14.944], [6.597, 0.698, 11.569], [0.303, 5.915, 13.518], [7.657, 7.665, 18.353], [9.828, 2.56, 18.131], [4.148, 9.355, 14.289], [5.456, 7.931, 18.459], [6.374, 4.35, 17.567], [6.018, 4.992, 15.84], [10.189, 6.453, 15.022], [2.263, 8.45, 14.538], [5.271, 2.685, 15.032], [6.164, 10.39, 14.476]]}, "structure_after_r2SCAN": {"cell_angstrom": [10.5, 10.5, 28.0], "elements": "O O O O Si O O Si O O O Si O O Si O O Si O O O O O O O O O O Si O Si O Si O O Si O Si O O O O Si O Si O O Si O O Si Si Si O O Si O O O O O Si Si O Si Si O Si Si Si O O O O O O O O O O Hf Hf Hf Hf Hf O Hf O O Hf Hf O O O O O O O O Hf O O O Hf Hf O Hf O O Hf Hf O Hf O O Hf O O O O O O Hf O O Hf Hf Hf O O Hf Hf Hf O Hf O O O O O O O O O O O O Pa O Pa O Ti O Ti O O O", "tags": "0100001010110000100011001011011001110111011010101010100011111110001101102121212122212111221212222211221212211112222121111221121121112222111112211111111111111", "positions_angstrom": [[1.927, 1.31, 7.73], [6.65, 7.02, 11.846], [3.949, 4.829, 5.959], [0.362, 1.265, 5.609], [1.901, 1.433, 6.097], [4.692, 8.739, 5.475], [7.57, 3.363, 14.026], [2.369, 4.428, 6.089], [10.502, 3.591, 12.01], [0.579, 6.617, 7.533], [10.366, 0.697, 14.008], [5.44, 6.553, 12.8], [9.398, 4.539, 7.31], [5.057, 4.369, 8.16], [8.849, 8.543, 6.155], [2.846, 0.21, 5.583], [0.621, 9.547, 12.118], [0.757, 1.27, 8.846], [10.086, 7.746, 5.433], [2.122, 8.178, 5.954], [9.29, 0.848, 11.572], [8.475, 5.227, 11.662], [7.41, 8.107, 5.522], [7.438, 3.297, 8.535], [5.434, 2.554, 10.006], [5.612, 6.641, 6.768], [4.775, 8.02, 9.743], [2.287, 8.184, 10.569], [5.364, 5.053, 6.729], [2.429, 3.678, 11.161], [6.174, 4.17, 14.436], [6.166, 9.104, 7.593], [8.04, 3.655, 7.058], [2.874, 3.043, 13.749], [0.363, 5.031, 9.684], [8.796, 8.242, 9.333], [9.86, 1.13, 8.042], [0.165, 0.606, 12.417], [4.086, 1.562, 11.85], [0.596, 2.54, 9.733], [2.357, 2.89, 5.535], [8.037, 9.506, 10.049], [7.402, 6.012, 10.82], [6.804, 4.389, 6.248], [2.758, 2.472, 12.232], [1.598, 4.3, 7.544], [4.181, 9.301, 12.075], [5.981, 8.136, 6.285], [8.068, 9.356, 12.756], [1.528, 5.65, 5.334], [5.259, 1.164, 10.765], [9.491, 1.085, 6.455], [6.072, 3.784, 9.259], [8.904, 10.156, 6.003], [3.611, 9.394, 7.781], [0.962, 7.053, 6.015], [5.531, 4.992, 13.22], [10.266, 8.169, 9.99], [8.012, 6.868, 9.624], [1.066, 10.433, 9.712], [6.301, 4.982, 10.293], [7.993, 10.329, 11.468], [3.811, 8.081, 11.063], [8.875, 8.168, 7.729], [4.966, 9.235, 8.672], [0.256, 5.11, 8.048], [4.044, 6.767, 12.016], [0.864, 3.809, 10.665], [3.306, 9.262, 6.181], [0.951, 9.076, 10.582], [5.004, 0.07, 9.6], [8.444, 2.309, 6.235], [2.745, 6.813, 22.486], [2.927, 0.498, 18.897], [2.741, 1.564, 22.489], [10.153, 5.505, 18.922], [6.243, 9.253, 22.544], [6.329, 2.923, 18.687], [4.49, 1.603, 20.534], [9.955, 4.539, 15.222], [9.744, 5.442, 21.014], [4.493, 2.856, 22.118], [0.994, 8.105, 22.116], [4.382, 2.501, 18.518], [7.992, 8.106, 22.116], [7.563, 8.352, 16.355], [1.051, 7.024, 18.43], [9.653, 0.431, 18.954], [7.992, 1.606, 20.534], [0.993, 2.855, 22.117], [9.706, 4.528, 17.186], [2.744, 9.253, 22.548], [0.902, 10.446, 16.861], [0.995, 4.327, 20.728], [0.989, 1.604, 20.532], [2.744, 4.004, 22.546], [9.742, 6.81, 22.486], [7.99, 6.855, 20.532], [0.66, 6.234, 16.636], [0.962, 1.264, 18.288], [6.241, 6.812, 22.486], [9.743, 4.001, 22.54], [2.595, 5.604, 18.959], [2.746, 0.192, 21.019], [6.977, 1.547, 15.176], [6.243, 1.563, 22.489], [6.243, 5.442, 21.015], [5.695, 7.577, 14.064], [9.92, 8.425, 14.905], [4.308, 6.474, 18.454], [4.501, 9.784, 18.074], [7.993, 9.578, 20.728], [6.243, 0.192, 21.019], [9.744, 9.25, 22.54], [6.244, 4.004, 22.543], [8.087, 1.668, 18.328], [4.491, 6.853, 20.529], [7.857, 0.684, 16.639], [8.103, 5.753, 17.363], [2.381, 2.577, 17.289], [4.503, 9.203, 16.224], [4.493, 4.326, 20.729], [4.493, 8.104, 22.116], [7.892, 3.27, 16.862], [9.826, 8.145, 18.407], [7.994, 2.856, 22.117], [7.832, 8.212, 14.369], [9.354, 4.54, 13.233], [4.493, 9.576, 20.73], [8.527, 6.392, 14.219], [0.908, 9.83, 15.033], [3.345, 2.276, 15.522], [9.745, 0.191, 21.017], [0.997, 9.578, 20.73], [2.744, 5.441, 21.016], [7.993, 4.328, 20.727], [6.186, 0.22, 18.906], [4.712, 1.336, 16.943], [4.553, 4.368, 17.624], [6.224, 5.738, 18.924], [1.515, 1.428, 12.124], [9.744, 1.559, 22.489], [0.992, 6.852, 20.532], [2.976, 8.05, 18.236], [2.785, 0.547, 14.841], [6.64, 0.736, 11.52], [0.442, 5.977, 13.351], [7.836, 7.749, 18.276], [10.032, 2.705, 18.008], [4.212, 9.378, 14.224], [5.645, 8.109, 18.374], [6.558, 4.496, 17.469], [6.193, 5.102, 15.736], [10.4, 6.547, 14.867], [2.325, 8.501, 14.515], [5.324, 2.824, 14.929], [6.16, 10.508, 14.394]]}, "run_times": ["melt and quench of 2 cells with the learned potential PET-MAD, 64 runs (157 atoms): 2,881 to 5,072 s each on 4 vCPUs (AMD EPYC, Intel Xeon).", "r²SCAN relaxation, 128 runs (157 atoms): 194 to 1,286 s each on 16 vCPUs (AMD EPYC, Intel Xeon).", "HSE06 single point, 4 runs (157 atoms): 409 to 692 s each on 16 vCPUs (AMD EPYC)."]}